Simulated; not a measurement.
{"formula": "Ge3VCl9", "space_group": "Cc", "property": "electric field gradients and quadrupole couplings", "method": {"name": "r²SCAN+U+rVV10 (U = 1 eV on V)", "program": "dft", "known_error": "In our tests on 74 crystals, none a known magnet or with a U, 83 quadrupole couplings lay typically 10% from the measured ones, but small ones can be far off, and in four salts with nearly degenerate d orbitals Fe's Mössbauer splittings were mostly 1.6 to 3 times too large."}, "notes": ["The gradients are for atoms at rest. Vzz is the tensor's principal value of largest size. A coupling is the size of eQVzz/h, for the isotope's tabulated quadrupole moment Q (Stone, IAEA, INDC(NDS)-0833, 2021). A site's number counts its element's sites in the structure's order.", "The gradients are those of the magnetic state, whose order, uneven filling of the orbitals or slight distortion can give a site a gradient or an asymmetry that the structure's symmetry forbids. Where it makes a site's atoms differ, the largest is given. An NQR line leaves out the hyperfine field of that order, which would split it.", "The remaining notes are on the crystal's structure and ground state.", "In our tests on five chlorides and bromides, the gap in r²SCAN with a U was up to 1.5 eV too narrow.", "r²SCAN+U+rVV10 can choose the wrong magnetic order, or give one to a crystal that really has none."], "caution": "Some of these results are doubtful; see the notes after them.", "values": {"sites": {"Ge1": {"Vzz_1e21_V_per_m2": -8.04, "asymmetry": 0.18, "isotope": "73Ge", "quadrupole_coupling_size_MHz": 38.1, "highest_NQR_line_MHz": 6.34}, "Ge2": {"Vzz_1e21_V_per_m2": 11.6, "asymmetry": 0.98, "isotope": "73Ge", "quadrupole_coupling_size_MHz": 54.9, "highest_NQR_line_MHz": 8.39}, "Ge3": {"Vzz_1e21_V_per_m2": -8.1, "asymmetry": 0.39, "isotope": "73Ge", "quadrupole_coupling_size_MHz": 38.4, "highest_NQR_line_MHz": 6.32}, "V": {"Vzz_1e21_V_per_m2": -8.25, "asymmetry": 0.34, "isotope": "51V", "quadrupole_coupling_size_MHz": 10.4, "highest_NQR_line_MHz": 2.2}, "Cl1": {"Vzz_1e21_V_per_m2": -12.7, "asymmetry": 0.9, "Vzz_axis": "at 89° to its shortest bond (to Ge)", "isotope": "35Cl", "quadrupole_coupling_size_MHz": 25.1, "highest_NQR_line_MHz": 14.1}, "Cl2": {"Vzz_1e21_V_per_m2": 12.5, "asymmetry": 0.71, "Vzz_axis": "towards a neighbouring Ge", "isotope": "35Cl", "quadrupole_coupling_size_MHz": 24.7, "highest_NQR_line_MHz": 13.4}, "Cl3": {"Vzz_1e21_V_per_m2": 13.2, "asymmetry": 0.92, "Vzz_axis": "at 19° to its shortest bond (to Ge)", "isotope": "35Cl", "quadrupole_coupling_size_MHz": 26.0, "highest_NQR_line_MHz": 14.7}, "Cl4": {"Vzz_1e21_V_per_m2": 12.7, "asymmetry": 0.59, "Vzz_axis": "towards a neighbouring Ge", "isotope": "35Cl", "quadrupole_coupling_size_MHz": 25.0, "highest_NQR_line_MHz": 13.2}, "Cl5": {"Vzz_1e21_V_per_m2": -8.42, "asymmetry": 0.44, "Vzz_axis": "at 88° to its shortest bond (to V)", "isotope": "35Cl", "quadrupole_coupling_size_MHz": 16.6, "highest_NQR_line_MHz": 8.58}, "Cl6": {"Vzz_1e21_V_per_m2": -11.0, "asymmetry": 0.92, "Vzz_axis": "at 90° to its shortest bond (to Ge)", "isotope": "35Cl", "quadrupole_coupling_size_MHz": 21.8, "highest_NQR_line_MHz": 12.3}, "Cl7": {"Vzz_1e21_V_per_m2": -10.1, "asymmetry": 0.4, "Vzz_axis": "at 88° to its shortest bond (to V)", "isotope": "35Cl", "quadrupole_coupling_size_MHz": 19.9, "highest_NQR_line_MHz": 10.2}, "Cl8": {"Vzz_1e21_V_per_m2": -11.6, "asymmetry": 0.98, "isotope": "35Cl", "quadrupole_coupling_size_MHz": 23.0, "highest_NQR_line_MHz": 13.2}, "Cl9": {"Vzz_1e21_V_per_m2": 9.39, "asymmetry": 0.95, "Vzz_axis": "towards a neighbouring V", "isotope": "35Cl", "quadrupole_coupling_size_MHz": 18.6, "highest_NQR_line_MHz": 10.6}}}, "structure": {"cell": {"a": 20.607, "b": 6.783, "c": 10.894, "beta": 115.48}, "sites": [["Ge", "4a", 0, 0.1101, 0], ["Ge", "4a", 0.2162, 0.0982, 0.2046], ["Ge", "4a", 0.2388, 0.3849, 0.9038], ["V", "4a", 0.412, 0.2376, 0.1559], ["Cl", "4a", 0.0125, 0.0525, 0.796], ["Cl", "4a", 0.1261, 0.1362, 0.6173], ["Cl", "4a", 0.161, 0.3452, 0.0117], ["Cl", "4a", 0.1615, 0.2625, 0.3212], ["Cl", "4a", 0.3022, 0.0654, 0.0118], ["Cl", "4a", 0.3318, 0.4629, 0.5956], ["Cl", "4a", 0.3887, 0.2099, 0.35], ["Cl", "4a", 0.4305, 0.3118, 0.9569], ["Cl", "4a", 0.4798, -0.0335, 0.2041]], "relaxed_in": "r²SCAN+U+rVV10 (U = 1 eV on V)", "starting_structure": "a calculated one from the Alexandria database"}, "ground_state": {"method": "r²SCAN+U+rVV10", "program": "dft", "energy_above_hull_meV_per_atom": 71, "magnetic_order": "ferromagnetic", "kind_of_order_is_decided_in_this_method": false}, "notes_on_the_results": {"notes": ["By Löwdin's projections, Cl1's p orbital along the axis of Vzz holds 1.93 electrons, and the two across it 1.71 each on average; Cl3's p orbital along the axis of Vzz holds 1.59 electrons, and the two across it 1.85 each on average; Cl4's p orbital along the axis of Vzz holds 1.61 electrons, and the two across it 1.87 each on average. These counts move charge from anions to cations, so they compare only between sites with like neighbours, and to about 0.03 electron. In our tests such counts followed large changes of a gradient, but not always those of about 10%.", "Where the asymmetry is near 1, Vzz's sign and axis say little.", "The remaining notes are on the crystal's structure and ground state.", "The magnetic order is undecided, since the lowest states are too close to rank with confidence.", "The electrons with a U may settle in several states, and this is the lowest that a search found in this cell."]}, "run_times": {"this_property": ["r²SCAN+U+rVV10 single point with electric field gradients (26 atoms, 72 k-points, spin-polarised): 3.2 min on 16 vCPUs (Intel Xeon).", "r²SCAN+U+rVV10 single point (26 atoms, 72 k-points, spin-polarised): 4.5 min on 16 vCPUs (Intel Xeon).", "Together these used 2.1 vCPU-hours."]}}